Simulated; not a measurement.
{"formula": "V2W4Mo3", "space_group": "P-3m1", "property": "orbital make-up of the electronic states", "method": {"name": "r²SCAN, with Löwdin's projections of the states", "program": "our DFT code", "known_error": "In our tests on 61 crystals, our DFT code and VASP agreed within 0.05 eV on a centre and 1 point on a share nine times in ten, but another choice of orbitals often changes a share by 10 to 60% of itself, and typically moves a centre by 0.1 eV, or by 0.3 for an early metal's d and 0.7 for a metal's p."}, "notes": ["Our DFT code projects the states on free atoms' orbitals, made orthogonal by Löwdin's method, and our own script averages over energy, so counts and shares are approximate.", "A shell's centre is the mean energy of the middle 80% of its filled states, over all its element's atoms, and its marks are the means around their 10% and 90% points. Its count includes its share of the bonds, so a formally empty shell has one too.", "Energies are from the Fermi level, and states are counted down to −17 eV. A shell may have gaps between its marks, so its centre is a mean and needn't be a level. Weight in a distant band can pull a mark far out, and the centre too.", "Densities of states are of both spins, and are converged to about 5%, except beside narrow peaks and in dips. Those at the Fermi level are averaged over about 0.1 eV, so beside a steep edge they take in its tail.", "The rest of the states lies in shells that aren't named, such as most elements' outer s, or in no orbital, as between the atoms. Most metals' empty p shells aren't projected on, so their neighbours' counts and shares take in part of that weight.", "These states are calculated without spin–orbit coupling, which would split W 5d."], "structure": {"cell": {"a": 4.412, "c": 8.103}, "sites": [["V", "2d", "1/3", "2/3", 0.2223], ["W", "2c", 0, 0, 0.3314], ["W", "2d", "1/3", "2/3", 0.8884], ["Mo", "1a", 0, 0, 0], ["Mo", "2d", "1/3", "2/3", 0.5559]], "relaxed_in": "r²SCAN", "starting_structure": "a calculated one from the Alexandria database"}, "values": {"filled_shells": {"V 3d": {"electrons_per_atom": 3.9, "centre_eV": -1.84, "lower_mark_eV": -4.1, "upper_mark_eV": -0.6}, "W 5d": {"electrons_per_atom": 4.9, "centre_eV": -2.66, "lower_mark_eV": -4.6, "upper_mark_eV": -0.9}, "Mo 4d": {"electrons_per_atom": 5.2, "centre_eV": -2.86, "lower_mark_eV": -4.8, "upper_mark_eV": -1.1}}, "states_at_the_fermi_level_per_eV_per_atom": 0.44, "mean_states_per_eV_per_atom_in_ranges_from_the_fermi_level": {"−1.5 to 0 eV": 0.98, "−0.3 to 0 eV": 0.43, "0 to 0.3 eV": 0.41, "0 to 1.5 eV": 0.64}, "shares_at_the_fermi_level_percent": {"W 5d": 30, "V 3d": 28, "Mo 4d": 24, "the rest": 19}, "states_at_the_fermi_level_per_eV_per_atom_of_its_element": {"V 3d": 0.54, "W 5d": 0.29, "Mo 4d": 0.32}}, "ground_state": {"method": "r²SCAN", "program": "our DFT code", "energy_above_hull_meV_per_atom": 17, "magnetic_order": "none"}, "notes_on_the_results": {"notes": ["Within 1.5 eV of the Fermi level the density of states, per eV and atom and averaged over about 0.1 eV, is highest (1.61) at −1.45 eV. Within 1.5 eV of the Fermi level it is lowest (0.36) at +0.30 eV."]}, "run_times": {"this_property": ["Our DFT code, r²SCAN single point with density of states (9 atoms, 405 k-points, 2,312-point k-mesh for the density of states): 14 s on 16 vCPUs (AMD EPYC)."]}}